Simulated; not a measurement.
{"formula": "Zr2RhB6", "space_group": "Pbam", "property": "Bader charges", "method": {"name": "r²SCAN, with Bader's analysis of the density", "program": "our DFT code", "known_error": "In our tests on over 100 crystals, our DFT code's and VASP's mean charges of an element differed by 0.01 e in the median, and by about 0.3 e at most, in perchlorates, where our DFT code's match a calculation with all the electrons."}, "notes": ["Sites are numbered by element in the order of the structure's list, and are given only where an element's atoms differ by 0.05 e or more.", "A Bader charge is not an oxidation state: in a salt it's usually smaller, and in an alloy it also counts how the atoms share the space.", "Our own script averages the atoms' charges, and gives any maximum of the density on a bond between two like atoms of a non-metal or metalloid to those atoms.", "Electrons between the atoms, as in an electride, count as an atom's unless the density has a maximum there."], "structure": {"cell": {"a": 9.018, "b": 11.285, "c": 3.456}, "sites": [["Zr", "4g", 0.0544, 0.1286, 0], ["Zr", "4g", 0.1768, 0.4117, 0], ["Rh", "4g", 0.1425, 0.6782, 0], ["B", "4h", 0.0211, 0.2889, 0.5], ["B", "4h", 0.0517, 0.5631, 0.5], ["B", "4h", 0.1052, 0.9715, 0.5], ["B", "4h", 0.1337, 0.8184, 0.5], ["B", "4h", 0.2014, 0.2396, 0.5], ["B", "4h", 0.2487, 0.0774, 0.5]], "relaxed_in": "r²SCAN", "starting_structure": "a calculated one from the Open Quantum Materials Database"}, "values": {"mean_charges_e": {"Zr": 1.78, "Rh": -0.22, "B": -0.56}, "charges_of_unlike_sites_e": {"Zr1": 1.72, "Zr2": 1.83, "B1": -0.53, "B2": -0.39, "B3": -0.77, "B4": -0.55, "B5": -0.52, "B6": -0.57}, "mean_basin_volumes_Å3": {"Zr": 11.7, "Rh": 13.7, "B": 8.5}}, "ground_state": {"method": "r²SCAN", "program": "our DFT code", "energy_above_hull_meV_per_atom": 40, "magnetic_order": "none"}, "run_times": {"this_property": ["Our DFT code, r²SCAN single point with Bader charges (36 atoms, 240 k-points): 36 s on 16 vCPUs (Intel Xeon)."]}}